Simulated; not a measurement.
{"property": "binding energies and charge levels of a defect pair", "host": "wurtzite AlN", "formula": "AlN", "space_group": "P6_3mc", "defect": "B on a site of Al next to Sc on a site of Al", "symbol": "B_Al–Sc_Al", "method": "The defects' values and the gaps are calculated by DFT, and not measured. The main ones are the hybrid HSE06's, with PBE0's and r²SCAN's beside them where those were obtained. The program is the DFT code, a plane-wave PAW code, at 420 eV, with one mean-value k-point in each supercell. In every functional the cell is held at r²SCAN's lattice, and the host's sites and the distances between them are r²SCAN's. At each charge r²SCAN relaxed many starts in the small cell (sites, bonds made or broken, spins and random moves), and the best of those in the main cell. HSE06 then relaxed the best few at the charges that might be stable, with further starts where a carrier might settle on one atom. PBE0, whose gap is wider, relaxed HSE06's lowest states again. Charged cells have Kumagai and Oba's correction (Phys. Rev. B 89, 195205), by our own code, with the static permittivity. Band edges are the perfect crystal's in the same functional, a hybrid's from a coarse mesh plus r²SCAN's change to a fine one, and they aren't shifted to the measured gap. As a check of the size, r²SCAN's lowest structures were relaxed again in the large cell. There is no spin–orbit coupling, dispersion term or vibrational energy. Each run's spin is collinear and fixed. Open shells with no net spin were tried only on dangling bonds in a covalent crystal, or where some moments had turned over by themselves. Holes on separate anions were mostly tried only with parallel spins, so their net spin is undecided.", "known_error": "Against 60 measured levels of pairs, most of them in Si and none a deep one in an oxide, this method's HSE06 missed by 0.09 eV on average and by at most 0.42, so close levels or spins may be in the wrong order, and 14 of the 60 came out metastable or at or beyond a band's edge. Against 18 measured binding energies HSE06 missed by 0.21 eV on average and by at most 0.74, nearly always binding too strongly. Other functionals' values weren't checked against measurements. Levels in wide-gap oxides and nitrides are probably less sure, since they move with the share of exact exchange. The large cell moved about 95% of r²SCAN's levels and bindings by 0.09 eV or less, though it tends to move a layered host's further. Searching 61 defects again, with three times the random moves, found a lower state in HSE06 for 5 of them, by 0.2 to 0.5 eV, and at 7 of 183 stable charges.", "definitions": "The two parts are nearest neighbours of their kinds of site, and an interstitial lies beside its partner or on an atom beside it. A binding energy is the separate parts' energy less the pair's, so it's positive where they attract. At a fixed charge the parts share it in the cheapest way that their counted states allow, which may leave a hole (h⁺) or an electron (e⁻) to the crystal. At a given Fermi level each has its own stable charge, and electrons come and go at that level. A neutral defect is the lowest of its neutral state and its charged ones with their carriers given to the crystal, at the band's edge or self-trapped. Each charge has the lowest sites, shape and spin that were found for it, so a level may join states on unlike sites. Levels are thermodynamic. Stable charges, structures and unlabelled values are HSE06's. A level at or just beyond an edge is of a localised state, and may lie inside the real gap, above all where HSE06's is too narrow. Another functional's values are for the same charges, from its own valence band, and may lie outside its own gap. They're left out where no such state was obtained in it, or its lowest isn't counted. A state isn't counted if a carrier has over 30% of its weight spread on the far half of the atoms, so shallow, hydrogen-like levels are missing, and such a donor or acceptor shows as charged across the gap. Nor is one in which the host breaks down at an extreme charge, by joining its anions with more holes than the parts bring or by further atoms leaving their sites, though most that have a milder charge's shape do count, as do most pairs with v_O at +2. Such states weren't searched in full. A state's energy is its cell's less the perfect cell's, with its electrons exchanged at the valence band's top and no reservoir for its atoms. Its nearest atoms are in Å from its middle. An atom's moment is the spin in its share of the cell, which can be a neighbour's dangling bond's. A small v is a vacancy.", "notes_with_values_in_HSE06_unless_they_name_another_method": [], "band_gap_eV": {"HSE06": 5.6, "PBE0": 6.32, "r2SCAN": 4.88}, "binding_energies": {"at_fixed_charge": [{"reaction": "B_Al(+1) + Sc_Al(0) → B_Al–Sc_Al(+1)", "binding_eV": {"HSE06": 0.42, "PBE0": 0.42, "r2SCAN": 0.45, "r2SCAN_in_the_large_cell": 0.44}}, {"reaction": "B_Al(0) + Sc_Al(0) → B_Al–Sc_Al(0)", "binding_eV": {"HSE06": 0.13, "PBE0": 0.13, "r2SCAN": 0.13, "r2SCAN_in_the_large_cell": 0.11}}, {"reaction": "B_Al(0) + Sc_Al(0) + e⁻ → B_Al–Sc_Al(-1)", "binding_eV": {"HSE06": 0.2}}], "by_fermi_level_in_HSE06": [{"fermi_level": "the valence band's top", "reaction": "B_Al(+1) + Sc_Al(0) → B_Al–Sc_Al(+1)", "binding_eV": {"HSE06": 0.42}}, {"fermi_level": "mid-gap", "reaction": "B_Al(0) + Sc_Al(0) → B_Al–Sc_Al(0)", "binding_eV": {"HSE06": 0.13}}, {"fermi_level": "the conduction band's bottom", "reaction": "B_Al(0) + Sc_Al(0) + e⁻ → B_Al–Sc_Al(-1)", "binding_eV": {"HSE06": 0.2}}], "between_neutral_defects_in_HSE06": {"binding_eV": {"HSE06": 0.13}, "with_their_carriers_in_the_crystal": []}, "further_apart_in_r2SCAN": {"charge": 0, "about": "Some pairings beyond nearest neighbours, on the nearest pair's kinds of site, each relaxed once at its spin, with no search. A negative energy means that it's bound more strongly.", "pairings": [{"sites_apart_Å": 4.37, "energy_above_the_nearest_pair_eV": {"r2SCAN": 0.13}}, {"sites_apart_Å": 4.37, "energy_above_the_nearest_pair_eV": {"r2SCAN": 0.14}}, {"sites_apart_Å": 4.37, "energy_above_the_nearest_pair_eV": {"r2SCAN": 0.15}}]}}, "stable_charges_in_HSE06": [1, 0, -1], "charge_transition_levels": [{"transition": "(+1/0)", "above_valence_band_eV": {"HSE06": 0.83, "PBE0": 1.21, "r2SCAN": 0.35, "r2SCAN_in_the_large_cell": 0.37}, "below_conduction_band_in_HSE06_eV": 4.77}, {"transition": "(0/-1)", "above_valence_band_eV": {"HSE06": 5.52, "PBE0": 5.91, "r2SCAN": 4.9, "r2SCAN_in_the_large_cell": 4.89}, "below_conduction_band_in_HSE06_eV": 0.07}], "parts_alone": {"B_Al": {"stable_charges_in_HSE06": [1, 0], "charge_transition_levels": [{"transition": "(+1/0)", "above_valence_band_eV": {"HSE06": 0.54, "PBE0": 0.92, "r2SCAN": 0.04, "r2SCAN_in_the_large_cell": 0.04}, "below_conduction_band_in_HSE06_eV": 5.06}]}, "Sc_Al": {"stable_charges_in_HSE06": [0], "charge_transition_levels": [], "levels_at_or_just_beyond_an_edge_in_HSE06": [{"transition": "(0/-1)", "above_valence_band_eV": {"HSE06": 5.73, "PBE0": 6.12, "r2SCAN": 5.12, "r2SCAN_in_the_large_cell": 5.1}, "below_conduction_band_in_HSE06_eV": -0.14, "below_conduction_band_in_PBE0_eV": 0.21}]}}, "states": [{"method": "HSE06", "charge": 2, "stable_for_fermi_levels_eV": null, "net_spin_μB": 0, "structure": "One Sc lies on a 4-fold site of Al, with 4 N at 2.03 to 2.12 Å. One B lies 0.59 Å from a 4-fold site of Al, with 3 N at 1.48 to 1.53 Å. Those two atoms are 3.19 Å apart.", "energy_eV": {"HSE06": -1213.551}, "of_which_Kumagai_Oba_correction_eV": 0.813}, {"method": "HSE06", "charge": 1, "stable_for_fermi_levels_eV": [0.0, 0.83], "net_spin_μB": 1, "structure": "One Sc lies on a 4-fold site of Al, with 4 N at 2.03 to 2.12 Å. One B lies 0.60 Å from a 4-fold site of Al, with 3 N at 1.48 to 1.53 Å. Those two atoms are 3.17 Å apart. Its largest moments, in μB, are 0.81 on N.", "energy_eV": {"HSE06": -1214.708}, "of_which_Kumagai_Oba_correction_eV": 0.238, "nearest_atoms": ["Sc 0.00 1.15 1.10", "B 0.00 -1.15 -1.10", "N 0.00 -0.84 0.35", "N 1.34 -1.45 -1.76", "N -1.34 -1.45 -1.77", "N -1.67 2.18 0.61", "N 1.67 2.18 0.61", "N 0.00 1.21 3.18", "N 0.00 1.51 -1.89"], "next_state_found": {"method": "HSE06", "higher_by_eV": {"HSE06": 0.1}, "net_spin_μB": 1, "structure": "One B lies 0.56 Å from a 4-fold site of Al, with 3 N at 1.49 to 1.54 Å. One Sc lies on a 4-fold site of Al, with 5 N at 2.03 to 2.89 Å. Those two atoms are 3.15 Å apart. Its largest moments, in μB, are 0.81 on N."}}, {"method": "HSE06", "charge": 0, "stable_for_fermi_levels_eV": [0.83, 5.52], "net_spin_μB": 0, "structure": "One B lies on a 4-fold site of Al, with 4 N at 1.62 to 1.71 Å. One Sc lies on a 4-fold site of Al, with 4 N at 2.02 to 2.08 Å. Those two atoms are 3.09 Å apart.", "energy_eV": {"HSE06": -1213.876}, "of_which_Kumagai_Oba_correction_eV": 0, "nearest_atoms": ["B -0.79 -1.33 0.05", "Sc 0.79 1.33 -0.05", "N -0.87 0.18 -0.53", "N -2.13 -2.14 -0.48", "N -0.75 -1.31 1.72", "N 0.64 -2.10 -0.49", "N 2.51 0.42 -0.60", "N 0.82 3.31 -0.60", "N 0.82 1.38 2.02"], "next_state_found": {"method": "HSE06", "higher_by_eV": {"HSE06": 0.09}, "net_spin_μB": 0, "structure": "One B lies on a 4-fold site of Al, with 4 N at 1.64 to 1.69 Å. One Sc lies on a 4-fold site of Al, with 4 N at 2.02 to 2.10 Å. Those two atoms are 3.10 Å apart."}}, {"method": "HSE06", "charge": -1, "stable_for_fermi_levels_eV": [5.52, 5.6], "net_spin_μB": 1, "structure": "One B lies on a 4-fold site of Al, with 4 N at 1.54 to 1.72 Å. One Sc lies on a 4-fold site of Al, with 5 N at 2.08 to 2.86 Å. Those two atoms are 3.14 Å apart. Its largest moments, in μB, are 0.35 on Sc.", "energy_eV": {"HSE06": -1208.351}, "of_which_Kumagai_Oba_correction_eV": 0.16, "nearest_atoms": ["B -0.76 -1.37 0.10", "Sc 0.76 1.37 -0.10", "N -0.86 0.07 -0.45", "N -2.11 -2.18 -0.44", "N -0.71 -1.34 1.78", "N 0.68 -2.13 -0.45", "N 2.55 0.41 -0.59", "N 0.90 3.40 -0.55", "N 0.85 1.39 2.04"], "next_state_found": {"method": "HSE06", "higher_by_eV": {"HSE06": 0.06}, "net_spin_μB": 1, "structure": "One B lies 0.81 Å from a 4-fold site of Al, with 3 N at 1.54 to 1.59 Å and 2 Al at 2.41 to 2.43 Å. One Sc lies 0.36 Å from a 4-fold site of Al, with 5 N at 2.04 to 2.66 Å. Those two atoms are 3.16 Å apart. Its largest moments, in μB, are 0.44 on B."}}, {"method": "HSE06", "charge": -2, "stable_for_fermi_levels_eV": null, "net_spin_μB": 0, "structure": "One B lies 0.99 Å from a 4-fold site of Al, with 3 N at 1.60 to 1.66 Å and 2 Al at 2.16 to 2.17 Å. One Sc lies 0.39 Å from a 4-fold site of Al, with 5 N at 2.04 to 2.63 Å. Those two atoms are 3.25 Å apart.", "energy_eV": {"HSE06": -1202.715}, "of_which_Kumagai_Oba_correction_eV": 0.738}, {"method": "HSE06", "charge": -3, "stable_for_fermi_levels_eV": null, "net_spin_μB": 1, "structure": "One Sc lies 0.30 Å from a 4-fold site of Al, with 4 N at 2.10 to 2.29 Å. One B lies 0.53 Å from a 4-fold site of Al, with 3 N at 1.38 to 1.55 Å. Those two atoms are 3.17 Å apart. Its largest moments, in μB, are 0.43 on Sc.", "energy_eV": {"HSE06": -1196.357}, "of_which_Kumagai_Oba_correction_eV": 1.601}], "search": {"charges_tried": [-4, -3, -2, -1, 0, 1, 2], "r2SCAN_relaxations_in_the_small_cell": 405, "r2SCAN_relaxations_in_the_main_cell": 55, "HSE06_relaxations": 23}, "host_crystal": {"lattice": "relaxed in r²SCAN", "primitive_cell_Å": ["3.1066 0.0000 0.0000", "-1.5533 2.6904 0.0000", "0.0000 0.0000 4.9785"], "atoms_Å": ["Al 0.0000 1.7936 0.0010", "Al 1.5533 0.8968 2.4902", "N 0.0000 1.7936 1.9008", "N 1.5533 0.8968 4.3900"], "static_permittivity_in_r2SCAN_xx_yy_zz": [7.7, 7.7, 9.1], "supercells": {"small": {"atoms": 72, "nearest_image_Å": 9.6}, "main": {"atoms": 160, "nearest_image_Å": 12.4, "matrix": [[-4, 0, 0], [1, -2, 2], [2, 5, 0]], "k_point": [0.188, 0.145, 0.25]}, "large": {"atoms": 320, "nearest_image_Å": 15.9}}}, "run_times": ["search of many r²SCAN relaxations, four at a time, in the small cell, 9 runs (72 atoms): 391 to 1,096 s each on 16 vCPUs (AMD EPYC).", "r²SCAN relaxation, in the main cell, 59 runs: 20 to 200 s each on 8 vCPUs (AMD EPYC, Intel Xeon).", "HSE06 band edges, in the primitive cell (4 atoms): 8 s on 32 vCPUs (AMD EPYC).", "r²SCAN band edges, in the primitive cell, 2 runs (4 atoms): 6 to 10 s each on 32 vCPUs (AMD EPYC).", "HSE06 relaxation, in the main cell, 24 runs: 5 to 12 s each on one H100.", "r²SCAN relaxation, in the large cell: 29 s on 32 vCPUs (AMD EPYC).", "r²SCAN relaxation, in the large cell, 4 runs: 5 to 7 s each on one H100.", "PBE0 relaxation, in the main cell, 5 runs: 4 to 7 s each on one H100.", "PBE0 band edges, in the primitive cell (4 atoms): 9 s on 32 vCPUs (AMD EPYC)."]}